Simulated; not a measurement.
{"formula": "K3Cd2OsO6", "space_group": "C2/m", "property": "electric field gradients and quadrupole couplings", "method": {"name": "r²SCAN", "program": "dft", "known_error": "These runs use the DFT code's usual PAW data, as the ground state did."}, "notes": ["The gradients are for atoms at rest. Vzz is the tensor's principal value of largest size. A coupling is the size of eQVzz/h, for the isotope's tabulated quadrupole moment Q (Stone, IAEA, INDC(NDS)-0833, 2021). A site's number counts its element's sites in the structure's order.", "Spin–orbit coupling is left out, which can move the gradients at and beside Os. In our tests it moved some heavy elements' by next to nothing, and Bi's in Bi₂Se₃ by over half.", "We haven't compared a gradient at Os with measurement, so the known error doesn't cover it.", "The gradients are those of the magnetic state, whose order, uneven filling of the orbitals or slight distortion can give a site a gradient or an asymmetry that the structure's symmetry forbids. Where it makes a site's atoms differ, the largest is given. An NQR line leaves out the hyperfine field of that order, which would split it.", "The gradient at Os depends on how its open d shell is filled, which spin–orbit coupling, left out here, can change. In our tests on four salts of Fe with nearly degenerate d orbitals, the splittings were mostly 1.6 to 3 times too large.", "The remaining notes are on the crystal's structure and ground state.", "The magnetic orders were compared without spin–orbit coupling, which is strong on Os, and can change which is lowest.", "r²SCAN can choose the wrong magnetic order, or give one to a crystal that really has none."], "caution": "The crystal's structure or ground state is in some doubt; see the notes after the results.", "values": {"sites": {"K1": {"Vzz_1e21_V_per_m2": -6.09, "asymmetry": 0.14, "isotope": "39K", "quadrupole_coupling_size_MHz": 8.89, "highest_NQR_line_MHz": 4.46}, "K2": {"Vzz_1e21_V_per_m2": -4.88, "asymmetry": 0.16, "isotope": "39K", "quadrupole_coupling_size_MHz": 7.11, "highest_NQR_line_MHz": 3.57}, "Cd": {"Vzz_1e21_V_per_m2": 8.17, "asymmetry": 0.1}, "Os": {"Vzz_1e21_V_per_m2": 4.25, "asymmetry": 0.26, "Vzz_axis": "at 59° to its shortest bond (to O)", "isotope": "189Os", "quadrupole_coupling_size_MHz": 88.3, "highest_NQR_line_MHz": 44.7}, "O1": {"Vzz_1e21_V_per_m2": 5.65, "asymmetry": 0.22, "isotope": "17O", "quadrupole_coupling_size_MHz": 3.5, "highest_NQR_line_MHz": 1.04}, "O2": {"Vzz_1e21_V_per_m2": 5.44, "asymmetry": 0.25, "isotope": "17O", "quadrupole_coupling_size_MHz": 3.37, "highest_NQR_line_MHz": 0.998}}}, "structure": {"cell": {"a": 5.805, "b": 10.032, "c": 6.262, "beta": 108.04}, "sites": [["K", "2a", 0, 0, 0], ["K", "4g", 0, 0.326, 0], ["Cd", "4h", 0, 0.1658, 0.5], ["Os", "2d", 0, 0.5, 0.5], ["O", "4i", 0.2764, 0, 0.6871], ["O", "8j", 0.2051, 0.3562, 0.6835]], "relaxed_in": "r²SCAN", "starting_structure": "a calculated one from the Alexandria database"}, "ground_state": {"method": "r²SCAN", "program": "dft", "energy_above_hull_meV_per_atom": 8, "magnetic_order": "antiferromagnetic"}, "notes_on_the_results": {"notes": ["By Löwdin's projections in the DFT code, Os's d orbitals hold 5.68 electrons, and dxy + dx²−y² − (dxz + dyz)/2 − dz² is −0.05, with z along the axis of Vzz. These counts move charge from anions to cations, so they compare only between sites with like neighbours, and to about 0.03 electron. A positive imbalance makes Vzz more positive, but uneven p orbitals, which aren't counted, often outweigh it.", "The remaining notes are on the crystal's structure and ground state.", "A non-collinear magnetic order, of which none was calculated, is likely to be lower.", "Without a U, the gap in r²SCAN of a compound with moments on an open d shell can be several times too narrow."]}, "run_times": {"this_property": ["r²SCAN single point with electric field gradients (24 atoms, 120 k-points, spin-polarised): 42 s on 16 vCPUs (Intel Xeon).", "r²SCAN single point (24 atoms, 120 k-points, spin-polarised): 67 s on 16 vCPUs (Intel Xeon).", "Together these used 29 vCPU-minutes."]}}